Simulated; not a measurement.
{"material": "Fm-3m PaN(110) on P6₃/mmc RhTe(10-10)", "family": "joints between two conductors", "design": {"substrate": "RhTe", "film": "PaN", "fit": 1}, "method": "One abrupt interface between two stoichiometric slabs in vacuum, at 0 K, with the film strained to the substrate. Indices are on the axes of each space group's standard setting. Each crystal was relaxed beforehand in r²SCAN+rVV10 in VASP. The learned potential PET-MAD ranked its faces and endings, and with D3 chose the arrangement, and but for magnetic metals and some other magnets set the film's thinning and inner displacements and each slab's far face, which DFT holds as they are. r²SCAN+rVV10 in our DFT code (PAW, 480 eV, dipole correction) relaxed up to 6 Å on each side of the interface, and the same atoms of each slab alone, for up to three pairs of endings. The values are those of the pair with the highest work of separation less the cost of its two cuts, which is the potential's less what the bare slabs gain in DFT.", "check_against_measurements": {"summary": "The works were compared with published values for 30 pairs. The 6 pairs of solid elements, whose values rest on estimated surface energies, were 0.27 J/m² off (root mean square), but the 24 of a metal on a carbide, nitride or boride, mostly measured as liquid drops and then raised by 28% (the median by which the solid metals' calculated surface energies exceed their liquids' measured surface tensions), were 1.3 J/m² too high on average, and their differences hardly beat predicting none (1.15 against 1.26 J/m²). The work functions of 41 faces, nearly all of elements, were 0.31 eV off, and 0.11 eV too low on average. Works between other compounds, and the distance, are unchecked. About a fifth of the library was added after this comparison: most of its magnets, ordered alloys and semimetals, every crystal of over 24 atoms, and those with Pr, Nd or a noble gas.", "properties": {"work of separation": {"bar": "missed, with an error in a change of 1.18 J/m², against a bar of 0.45 and 1.44 for predicting no change", "least_change_taken_as_resolved": "1.45 J/m²"}, "contact potential": {"bar": "missed, with an error in a change of 0.41 eV, against a bar of 0.30 and 0.82 for predicting no change", "least_change_taken_as_resolved": "0.45 eV"}}}, "warnings": ["Nothing tests how far the two crystals would react in time, or whether this interface could be grown. Other faces, endings or oxygen contents can give very different values."], "caution": "Some of these results are doubtful; see the notes after them.", "substrate": {"formula": "RhTe", "space_group": "P6_3/mmc", "lattice_lengths_A": [4.006, 4.006, 5.693], "face": "(10-10)", "cells_in_the_ending": 1, "outer_planes_before_relaxing": "Te, Rh₂ at 1.2 Å, Te at 2.3 Å", "on_the_relaxed_bare_face": "each element's outermost atom lies at a depth of 0.0 Å for Te and 1.2 Å for Rh", "bare_work_function_eV": 4.79}, "film": {"formula": "PaN", "space_group": "Fm-3m", "lattice_lengths_A": [4.935, 4.935, 4.935], "face": "(110)", "cells_in_the_ending": 1, "outer_planes_before_relaxing": "PaN, PaN at 1.7 Å", "on_the_relaxed_bare_face": "each element's outermost atom lies at a depth of 0.0 Å for Pa and 0.2 Å for N", "note": "The lattice lengths are the unstrained crystal's, and the bare levels the strained film's.", "bare_work_function_eV": 2.82}, "fit": "4 cells of PaN(110) on 3 of RhTe(10-10), with [1-10] along [1-21-3], in 68.4 Å² and 104 atoms; the film is strained by −0.1% and −0.6% in the plane and +0.5% along its normal", "values": {"work_of_separation_J_per_m2": 1.96, "shortest_distance_across_A": 2.28, "contact_potential_eV": -1.97}, "standard_errors": {}, "definitions": {"work_of_separation_J_per_m2": "The energy to part the interface into two relaxed slabs, with the film still strained.", "shortest_distance_across_A": "The shortest distance between an atom of the substrate and one of the film.", "contact_potential_eV": "The film's work function less the substrate's, on the bare faces that join."}, "search": ["the learned potential PET-MAD, with D3's dispersion, relaxed 32 placings, and has a work of separation of 2.46 J/m² for this one", "RhTe ends, before relaxing and in one cell of its face, in Te, Rh₂ at 1.2 Å, Te at 2.3 Å", "PaN ends, before relaxing and in one cell of its face, in PaN, PaN at 1.7 Å"], "other_endings": [], "bonding": "shortest distance across 2.28 Å (Pa–Rh, the film's atom first); contacts within 1.17 times their covalent radii and 0.7 Å of both atoms' shortest: Pa–Rh 5.8 per nm² at 2.28–3.17 Å, Pa–Te 4.4 per nm² at 2.94–3.25 Å", "structure": {"cell_A": [[4.006, 5.693, 0.0], [-8.012, 5.693, 0.0], [0.0, 0.0, 38.4]], "symbols": "Te Rh Rh Te Te Rh Rh Te Te Rh Rh Te Te Rh Rh Te Te Rh Rh Te Te Rh Rh Te Te Rh Rh Te Te Rh Rh Te Te Rh Rh Te Te Rh Rh Te Te Rh Rh Te Te Rh Rh Te Pa N Pa N Pa N Pa N Pa N Pa N Pa N Pa N Pa N Pa N Pa N Pa N Pa N Pa N Pa N Pa N Pa N Pa N Pa N Pa N Pa N Pa N Pa N Pa N Pa N Pa N Pa N Pa N", "substrate_atoms": 48, "positions_from_the_learned_potential_A": [[-4.01, 7.11, 6.56], [-2.01, 5.74, 7.8], [-2.0, 8.49, 7.79], [-4.01, 4.27, 8.75], [-2.0, 7.12, 10.02], [-0.0, 5.69, 11.1], [-4.01, 2.85, 11.1], [-2.0, 9.96, 12.28], [-4.01, 7.12, 13.44], [-1.91, 5.67, 14.6], [-2.08, 8.55, 14.61], [-4.0, 4.24, 15.68], [-1.98, 7.12, 16.82], [-3.85, 5.74, 17.9], [-3.53, 7.83, 19.6], [-5.89, 4.58, 18.97], [-0.0, 1.42, 6.56], [-6.01, 5.74, 7.8], [-6.01, 8.49, 7.79], [-4.01, 9.96, 8.75], [-6.01, 7.12, 10.02], [-4.01, 5.69, 11.1], [-4.01, 8.54, 11.1], [2.0, 4.27, 12.28], [0.0, 1.42, 13.44], [-6.04, 5.7, 14.57], [1.98, 2.85, 14.62], [-4.04, 10.03, 15.7], [-6.02, 7.09, 16.88], [3.99, 5.69, 17.96], [0.09, 2.91, 18.31], [2.46, 3.91, 19.23], [-0.0, 7.11, 6.56], [2.0, 5.74, 7.8], [-2.0, 2.79, 7.79], [-0.0, 4.27, 8.75], [2.0, 7.12, 10.02], [-4.01, 11.38, 11.1], [0.0, 2.85, 11.1], [-2.0, 4.27, 12.28], [0.0, 7.12, 13.44], [1.99, 5.7, 14.59], [-1.95, 2.84, 14.63], [0.03, 4.26, 15.79], [-1.99, 1.45, 17.01], [0.29, 5.85, 19.12], [-0.12, 8.42, 18.0], [-2.14, 4.09, 19.09], [-0.3, 3.42, 31.84], [-6.32, 7.69, 31.71], [-5.32, 9.12, 30.27], [0.68, 4.85, 30.3], [-0.32, 3.42, 28.46], [-6.34, 7.69, 28.38], [-5.32, 9.11, 26.7], [-3.32, 7.69, 26.7], [-0.31, 3.41, 24.89], [-6.3, 7.69, 25.0], [-5.37, 9.18, 23.17], [0.7, 4.85, 22.73], [-0.04, 3.28, 21.1], [-6.34, 7.64, 21.78], [-4.31, 6.27, 31.84], [-2.31, 4.84, 31.71], [-1.31, 6.27, 30.27], [-3.33, 7.7, 30.3], [-4.32, 6.26, 28.46], [-2.33, 4.85, 28.38], [-1.32, 6.26, 26.7], [0.68, 4.84, 26.7], [-4.33, 6.27, 24.93], [-2.35, 4.87, 25.02], [-1.24, 6.19, 23.17], [-3.38, 7.67, 23.23], [-4.36, 6.3, 21.29], [-2.55, 5.04, 21.92], [1.7, 6.27, 31.84], [-4.31, 10.53, 31.71], [-7.32, 6.27, 30.27], [-1.33, 2.0, 30.3], [1.68, 6.26, 28.46], [-4.33, 10.54, 28.38], [-7.33, 6.26, 26.7], [-5.32, 4.84, 26.7], [1.68, 6.27, 24.85], [-4.33, 10.51, 25.02], [-7.39, 6.28, 23.21], [-1.34, 1.97, 22.75], [1.51, 6.47, 20.97], [-4.06, 10.39, 21.94], [-2.31, 9.12, 31.84], [-0.31, 7.69, 31.71], [-3.32, 3.43, 30.27], [-5.33, 4.85, 30.3], [-2.32, 9.11, 28.46], [-0.33, 7.69, 28.38], [-3.32, 3.42, 26.7], [-1.32, 1.99, 26.7], [-2.3, 9.1, 24.99], [-0.34, 7.7, 25.0], [-3.24, 3.41, 23.19], [-5.31, 4.88, 23.15], [-2.29, 8.99, 21.59], [-0.3, 7.73, 21.79]], "relaxed_positions_A": [[-4.01, 7.11, 6.56], [-2.01, 5.74, 7.8], [-2.0, 8.49, 7.79], [-4.01, 4.27, 8.75], [-2.0, 7.12, 10.02], [-0.0, 5.69, 11.1], [-4.01, 2.85, 11.1], [-2.0, 9.96, 12.28], [-4.01, 7.12, 13.44], [-1.89, 5.66, 14.59], [-2.09, 8.54, 14.61], [-3.99, 4.25, 15.67], [-1.98, 7.1, 16.81], [-3.86, 5.76, 17.93], [-3.62, 7.88, 19.57], [-5.91, 4.57, 18.94], [-0.0, 1.42, 6.56], [-6.01, 5.74, 7.8], [-6.01, 8.49, 7.79], [-4.01, 9.96, 8.75], [-6.01, 7.12, 10.02], [-4.01, 5.69, 11.1], [-4.01, 8.54, 11.1], [2.0, 4.27, 12.28], [0.0, 1.42, 13.44], [-6.07, 5.69, 14.57], [1.96, 2.85, 14.58], [-4.04, 9.97, 15.72], [-6.04, 7.1, 16.86], [3.97, 5.69, 17.91], [0.03, 2.94, 18.15], [2.32, 3.94, 19.25], [-0.0, 7.11, 6.56], [2.0, 5.74, 7.8], [-2.0, 2.79, 7.79], [-0.0, 4.27, 8.75], [2.0, 7.12, 10.02], [-4.01, 11.38, 11.1], [0.0, 2.85, 11.1], [-2.0, 4.27, 12.28], [0.0, 7.12, 13.44], [2.01, 5.69, 14.59], [-1.94, 2.83, 14.63], [0.03, 4.26, 15.78], [-1.98, 1.47, 16.97], [0.25, 5.92, 19.13], [-0.09, 8.43, 17.94], [-2.16, 4.07, 19.12], [-0.33, 3.48, 31.85], [-6.34, 7.74, 31.71], [-5.34, 9.17, 30.27], [0.65, 4.9, 30.3], [-0.34, 3.47, 28.46], [-6.36, 7.75, 28.38], [-5.35, 9.16, 26.7], [-3.35, 7.74, 26.7], [-0.35, 3.47, 24.92], [-6.36, 7.75, 24.96], [-5.37, 9.19, 23.2], [0.69, 4.93, 22.91], [-0.17, 3.43, 21.28], [-6.44, 7.73, 21.77], [-4.34, 6.32, 31.85], [-2.34, 4.89, 31.71], [-1.34, 6.32, 30.27], [-3.35, 7.75, 30.3], [-4.35, 6.32, 28.46], [-2.36, 4.9, 28.38], [-1.35, 6.32, 26.7], [0.66, 4.89, 26.7], [-4.37, 6.33, 24.94], [-2.36, 4.91, 24.97], [-1.32, 6.29, 23.2], [-3.42, 7.67, 23.14], [-4.39, 6.33, 21.27], [-2.53, 5.08, 21.86], [1.67, 6.32, 31.85], [-4.34, 10.59, 31.71], [-7.35, 6.32, 30.27], [-1.35, 2.05, 30.3], [1.66, 6.32, 28.46], [-4.36, 10.59, 28.38], [-7.35, 6.32, 26.7], [-5.35, 4.89, 26.7], [1.66, 6.32, 24.88], [-4.35, 10.57, 24.96], [-7.38, 6.31, 23.2], [-1.38, 2.05, 22.9], [1.48, 6.57, 20.94], [-4.09, 10.43, 21.91], [-2.33, 9.17, 31.85], [-0.34, 7.74, 31.71], [-3.34, 3.48, 30.27], [-5.36, 4.9, 30.3], [-2.35, 9.16, 28.46], [-0.35, 7.75, 28.38], [-3.35, 3.47, 26.7], [-1.35, 2.05, 26.7], [-2.34, 9.15, 24.97], [-0.32, 7.73, 24.97], [-3.32, 3.49, 23.21], [-5.33, 4.94, 23.06], [-2.33, 9.02, 21.57], [-0.26, 7.75, 21.76]], "largest_force_eV_per_A": 0.056}, "notes_on_the_results": {"warnings": ["The joined cell has rearranged, moving an atom of Rh in RhTe by 1.7 Å, and another search could end elsewhere."]}, "run_times": ["structure search with the learned potential PET-MAD and D3 (104 atoms): 231 s on 16 vCPUs (AMD EPYC).", "r²SCAN+rVV10 relaxation of a slab in our DFT code, 2 runs (56 to 104 atoms): 678 to 1,333 s each on 16 vCPUs (AMD EPYC).", "r²SCAN+rVV10 single point of a slab in our DFT code, 2 runs (56 to 104 atoms): 472 to 2,597 s each on 16 vCPUs (AMD EPYC).", "r²SCAN+rVV10 relaxation of a slab in our DFT code (48 atoms): 77 s on 16 vCPUs (Intel Xeon).", "r²SCAN+rVV10 single point of a slab in our DFT code (48 atoms): 73 s on 16 vCPUs (AMD EPYC)."]}